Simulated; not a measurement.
{"formula": "Ti12Al3Sn", "space_group": "Pmmm", "property": "magnetic ground state among collinear orders", "method": {"name": "r²SCAN", "program": "dft", "known_error": "On metals with no moment on V to Ni or in an f shell in our tests, it told rightly whether a magnet has a net moment or is an antiferromagnet in 4 of 7, gave moments to 7 of 18 that have no magnetic order, and made weak magnets' moments several times too large. Its competing phases and elements may have used any of our builds. Put on one zero, their energies agreed within 0.13 meV per atom in nine of ten, but about one magnetic run in fifty ended in another state."}, "notes": ["The moments are spins alone, and a site's is that within a sphere whose radius is about 0.4 of its atom's shortest bond.", "A label such as Ti1 counts that element's sites, in the structure's order.", "The values with spin–orbit coupling rest on a further run, with no atom moved and the spins started along c. All the others leave it out.", "The polarisation is averaged over about 0.1 eV.", "r²SCAN can give a metal moments that are too large, or that the real one lacks, and can choose the wrong order."], "caution": "Some of these results are doubtful; see the notes after them.", "values": {"magnetic_order": "ferromagnetic", "kind_of_order_is_decided_in_this_method": false, "net_moment_μB_per_formula_unit": 13.38, "magnetisation_T": 0.56, "site_moments_μB": {"Ti1": 0.74, "Ti2": 0.78, "Ti3": 0.73, "Ti4": 0.77, "Ti5": 0.76, "Sn": -0.04}, "spin_polarisation_at_fermi_level_percent": 42, "with_spin_orbit": {"sizes_of_spin_moments_μB": {"Ti": 0.79}, "net_spin_moment_μB_per_formula_unit": 14.05}, "without_it_on_the_same_k_points": {"sizes_of_spin_moments_μB": {"Ti": 0.79}, "net_spin_moment_μB_per_formula_unit": 14.05}, "list_of_orders": [{"order": "parallel spins", "energy_meV_per_magnetic_atom": 0}, {"order": "spins opposed in all of the Ti2–Ti2 pairs at 2.55 Å and all of the Ti3–Ti3 pairs at 2.57 Å (0.2 to 0.7 μB on only 5/6 of the Ti)", "energy_meV_per_magnetic_atom": 5.3}, {"order": "spins opposed in all of the Ti2–Ti2 pairs at 2.55 Å (0.7 μB on only 2/3 of the Ti)", "energy_meV_per_magnetic_atom": 5.3}]}, "structure": {"cell": {"a": 5.187, "b": 5.19, "c": 10.336}, "sites": [["Ti", "2i", 0.2517, 0, 0], ["Ti", "2j", 0.2462, 0, 0.5], ["Ti", "2r", 0, 0.5, 0.1244], ["Ti", "2r", 0, 0.5, 0.3721], ["Ti", "4v", 0.5, 0.2478, 0.2442], ["Al", "1f", 0.5, 0.5, 0], ["Al", "2q", 0, 0, 0.2507], ["Sn", "1h", 0.5, 0.5, 0.5]], "relaxed_in": "r²SCAN", "starting_structure": "a calculated one from the Alexandria database"}, "ground_state": {"method": "r²SCAN", "program": "dft", "energy_above_hull_meV_per_atom": 55}, "notes_on_the_results": {"notes": ["By their coarse meshes of k-points, the list's energies can be several meV off.", "The magnetic order is undecided, since the lowest states are too close to rank with confidence. One of them has opposed spins and no net moment, and the values are for another.", "This is the lowest state found from 43 collinear starts. The list's distances and energies, per Ti, are from rougher runs with fewer k-points, on the structure relaxed from parallel spins. With the two compared states relaxed and with the full k-points, the best other state (spins opposed in all of the Ti2–Ti2 pairs at 2.55 Å, none of Ti3–Ti4 at 2.56 Å, all of Ti3–Ti3 at 2.57 Å and all of Ti4–Ti4 at 2.64 Å) lies 2.7 meV per Ti higher. The list leaves out further states, from +6.3 up."]}}